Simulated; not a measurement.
{"material": "amorphous Sn₇₈Ga₁₃Zn₉ oxide", "nominal_atomic_percent": {"Ga": 4.57, "O": 64.85, "Sn": 27.42, "Zn": 3.16}, "how_its_cells_were_made": "The learned potential PET-MAD-S 1.6 cooled 6 melts of about 98 atoms (starting temperature 3100 to 3700 K) at 68 to 82 K/ps, with its pressure corrected to DFT's, to 45% of their starting temperature, and then to 300 K in a few ps. VASP, in r²SCAN+rVV10 without spin, then relaxed each glass's atoms and volume at 0 K. Springs kept the hot anions from pairing. So fast a quench leaves more disorder than a real glass has, and the composition may really crystallise or unmix.", "cells": 6, "density": {"method": "The volume that VASP's r²SCAN+rVV10 gave after the learned potential's quench.", "known_error": "It was 4% from the measured density (root mean square) in 45 oxide glasses and dense films.", "g_per_cm3": 6.4}, "thermal_conductivity": {"method": "Calculated by the harmonic theory of Allen and Feldman, in r²SCAN+rVV10 without spin, by our plane-wave PAW DFT code. That relaxed each cell's atoms again at its volume, to 0.003 eV/Å, and found its force constants by perturbation theory, at 500 eV and Γ. They were interpolated to 4×4×4 wavevectors, with the long-ranged forces of the Born charges. A mode's diffusivity sums its couplings to the others by the heat flux, and we gave that sum's delta function a Gaussian's standard deviation of 1.1 meV, which is four spacings of the lower half of the modes. The modes have Bose–Einstein statistics, and the structure is frozen at every temperature. Anharmonicity, the long free paths of sound waves, any electrons' heat and a film's interfaces are left out.", "known_error": "It usually reads low, and it failed its check on films. For about 55 bulk oxide glasses at room temperature, it gave a median 0.8 of the measured value, and 0.65 to 1.1 for eight in ten. About a quarter of those were measured as diffusivities, which we multiplied by our own heat capacities. For 19 oxide and nitride films the median was 0.8 too, but that range was 0.5 to 1.6, and it predicted the changes between one laboratory's films no better than assuming none. In–Zn and In–Ga–Zn oxides read 0.45 to 0.75, and no oxide of Hf or Zr could be checked. Other temperatures are nearly unchecked, and the cold values can be much lower still, as Si₃N₄'s was at 100 K.", "numerical_tests": "In tests on three to fourteen oxide cells each, other k-points, a higher cutoff or HSE06 moved the value at 300 K by under 2%. Twice the atoms moved Al₂O₃'s by 2%, and SiO₂'s by −1 ± 8%. VASP's force constants, with our own sum, agreed within 3% in two cells.", "at_300_k_w_per_m_k": 0.823, "its_standard_error_over_the_cells": 0.01, "by_cell_at_300_k_w_per_m_k": {"1": 0.862, "2": 0.797, "3": 0.865, "4": 0.816, "5": 0.809, "6": 0.789}, "thermal_diffusivity_at_300_k_mm2_per_s": 0.329, "by_temperature_w_per_m_k": {"100 K": 0.44, "150 K": 0.591, "200 K": 0.696, "250 K": 0.771, "300 K": 0.823, "400 K": 0.888, "500 K": 0.924, "600 K": 0.945}}, "minimum_thermal_conductivity": {"method": "Cahill and Pohl's formula, for comparison, with the speeds of sound from Voigt's averages of VASP's r²SCAN+rVV10 elastic constants. For those a learned potential proposed how the ions follow a strain.", "known_error": "For about 75 oxides and nitrides, the value at 300 K was a median 1.0 times the measured one, and 0.7 to 1.6 for eight in ten. Such cells' Young's moduli average about a fifth under the measured ones, so the speeds are probably a tenth low.", "longitudinal_and_transverse_speeds_km_per_s": [5.36, 2.75], "at_300_k_w_per_m_k": 0.99, "at_high_temperature_w_per_m_k": 1.1}, "thermodynamics": {"method": "Our harmonic sums over the same r²SCAN+rVV10 modes of our DFT code, at constant volume.", "known_error": "They weren't checked against measurements. They leave out anharmonicity, expansion, the glass transition and the configurational entropy.", "heat_capacity_j_per_g_k": {"100 K": 0.162, "150 K": 0.243, "200 K": 0.307, "250 K": 0.355, "300 K": 0.39, "400 K": 0.435, "500 K": 0.461, "600 K": 0.477}, "vibrational_entropy_at_300_k_j_per_k_and_mole_of_atoms": 19.7, "zero_point_energy_mev_per_atom": 68.5}, "vibrations": {"method": "Our sums over the same harmonic r²SCAN+rVV10 modes and Allen–Feldman diffusivities of our DFT code, with the cells pooled. A participation ratio is 1 where all atoms share a mode's energy equally.", "known_error": "They weren't checked against measurements. In four cells of various glasses, VASP's wavenumbers agreed within about 5 cm⁻¹ (root mean square). So small a cell describes the lowest band poorly, and overstates a localised mode's participation ratio.", "columns": ["per cent of the modes", "their mean diffusivity in mm²/s", "per cent of the conductivity at 300 K", "their mean participation ratio at Γ", "per cent of the infrared intensity at Γ, by the Born charges of every cell"], "by_wavenumber_per_cm": {"0 to 50": [1.3, 1.015, 5.2, 0.13, 0.2], "50 to 100": [7.0, 0.528, 14.8, 0.26, 1.0], "100 to 150": [10.0, 0.44, 17.3, 0.31, 1.9], "150 to 200": [9.8, 0.401, 14.9, 0.37, 4.1], "200 to 250": [9.5, 0.332, 11.6, 0.4, 6.8], "250 to 300": [8.5, 0.272, 8.1, 0.39, 8.4], "300 to 350": [6.3, 0.221, 4.6, 0.34, 8.7], "350 to 400": [5.3, 0.203, 3.3, 0.28, 8.9], "400 to 450": [5.9, 0.215, 3.6, 0.25, 10.8], "450 to 500": [6.2, 0.253, 4.2, 0.28, 10.8], "500 to 550": [6.1, 0.257, 3.8, 0.26, 10.8], "550 to 600": [5.3, 0.256, 3.0, 0.23, 9.9], "600 to 650": [5.0, 0.235, 2.4, 0.22, 6.3], "650 to 700": [4.8, 0.2, 1.7, 0.2, 4.5], "700 to 750": [4.9, 0.148, 1.2, 0.14, 4.0], "750 to 800": [2.9, 0.075, 0.3, 0.08, 1.9], "800 to 850": [0.8, 0.027, 0.0, 0.03, 0.6], "850 to 900": [0.3, 0.006, 0.0, 0.02, 0.4]}}, "dielectric_response": {"method": "Perturbation theory in r²SCAN+rVV10 by our DFT code, on a shifted 2×2×2 mesh, with the ions' part from the harmonic modes at Γ. One soft mode can dominate that part in a cell, so these are medians over every cell.", "known_error": "These weren't themselves checked against measurements. In 356 oxide cells both constants were a median 2% above those of a method in VASP, whose static constant erred by about 25% against measured oxides. That one was 1.6 to 1.8 times too high for five of nine films with much La or Zr, and only 0.4 to 0.6 of the four highest measured constants, those of Nb₂O₅, SrTa₂O₆, LaLuO₃ and a bismuth borate.", "electronic_dielectric_constant": 4.23, "static_dielectric_constant": 14.3, "mean_born_charges_e": {"Ga": 3.13, "O": -2.06, "Sn": 4.1, "Zn": 2.3}}, "run_times": ["r²SCAN+rVV10 relaxation, perturbation theory with a field and Allen–Feldman sums in our DFT code, 6 runs (97 to 102 atoms): 593 to 755 s each on 16 vCPUs (AMD EPYC)."]}